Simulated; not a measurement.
{"formula": "Pb2GdSbO6", "space_group": "C2/m", "property": "Mössbauer parameters", "of": {"nucleus": "155Gd"}, "method": {"name": "r²SCAN", "program": "dft", "known_error": "In our tests its isomer shifts missed 17 measured ones by 0.02 mm/s on average, of a range of 0.7."}, "notes": ["The parameters are for atoms at rest. Velocities are for the γ ray of 86.5 keV. The coupling is eQVzz, for the ground level's tabulated quadrupole moment Q of +1270 mb (Stone, IAEA, INDC(NDS)-0833, 2021).", "The isomer shift is against a source in SmPd₃, from the density at the nucleus by a straight line that is fitted to the measured shifts of 17 sites. Thirteen of those sites are in closely related silicides, and none is in an oxide. In our tests on three metals, Vzz was 0.4 to 1.6 times the measured one.", "Spin–orbit coupling is left out, which can move the gradients at and beside Pb, Gd and Sb. In our tests it moved some heavy elements' by next to nothing, and Bi's in Bi₂Se₃ by over half.", "The gradients are those of the magnetic state, whose order, uneven filling of the orbitals or slight distortion can give a site a gradient or an asymmetry that the structure's symmetry forbids.", "The remaining notes are on the crystal's structure and ground state.", "The gap in r²SCAN is typically 20 to 30% too narrow, by our tests.", "With spin–orbit coupling a gap in r²SCAN is usually too narrow, so it needn't be nearer the real one than the gap without.", "r²SCAN can choose the wrong magnetic order, or give one to a crystal that really has none."], "caution": "The crystal's structure or ground state is in some doubt; see the notes after the results.", "structure": {"cell": {"a": 10.056, "b": 5.879, "c": 6.018, "beta": 124.6}, "sites": [["Pb", "4i", 0.244, 0, 0.7166], ["Gd", "2a", 0, 0, 0], ["Sb", "2d", 0, 0.5, 0.5], ["O", "4i", 0.2699, 0, 0.194], ["O", "8j", 0.052, 0.2613, 0.3229]], "relaxed_in": "r²SCAN", "starting_structure": "a calculated one, made by putting other elements into a structure from the Materials Project or the Crystallography Open Database and relaxing it with the learned potential PET-OMat"}, "values": {"sites": {"Gd": {"isomer_shift_mm_per_s": 0.49, "quadrupole_coupling_mm_per_s": -4.25, "Vzz_1e21_V_per_m2": -9.66, "asymmetry": 0.65, "Vzz_axis": "at 43° to its shortest bond (to O)"}}}, "ground_state": {"method": "r²SCAN", "program": "dft", "energy_above_hull_meV_per_atom": 40, "magnetic_order": "ferromagnetic", "kind_of_order_is_decided_in_this_method": false}, "notes_on_the_results": {"notes": ["No hyperfine field is given, since in our tests at Eu and Gd its contact part was 3 to 8 times the whole measured field.", "The remaining notes are on the crystal's structure and ground state.", "Another structure of this formula, one built by analogy with a form of Pb₂TmSbO₆, in space group C2/c, lies 12 meV per atom below the crystal.", "The magnetic order is undecided, since the lowest states are too close to rank with confidence."]}, "run_times": {"this_property": ["r²SCAN single point with electric field gradients (10 atoms, 288 k-points, spin-polarised): 36 s on 16 vCPUs (Intel Xeon)."]}}